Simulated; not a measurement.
{"formula": "Sc2Se", "space_group": "P-3m1", "property": "Bader charges", "method": {"name": "r²SCAN, with Bader's analysis of the density", "program": "our DFT code", "known_error": "In our tests on over 100 crystals, our DFT code's and VASP's mean charges of an element differed by 0.01 e in the median, and by about 0.3 e at most, in perchlorates, where our DFT code's match a calculation with all the electrons."}, "notes": ["A Bader charge is not an oxidation state: in a salt it's usually smaller, and in an alloy it also counts how the atoms share the space.", "Our own script averages the atoms' charges, and gives any maximum of the density on a bond between two like atoms of a non-metal or metalloid to those atoms.", "Electrons between the atoms, as in an electride, count as an atom's unless the density has a maximum there.", "The remaining notes are on the crystal's structure and ground state.", "r²SCAN can give a metal moments that are too large, or that the real one lacks, and can choose the wrong order."], "caution": "The crystal's structure or ground state is in some doubt; see the notes after the results.", "structure": {"cell": {"a": 3.615, "c": 6.012}, "sites": [["Sc", "2d", "1/3", "2/3", 0.2882], ["Se", "1a", 0, 0, 0]], "relaxed_in": "r²SCAN", "starting_structure": "a calculated one from the Alexandria database"}, "values": {"mean_charges_e": {"Sc": 0.77, "Se": -1.54}, "mean_basin_volumes_Å3": {"Sc": 19.9, "Se": 28.1}}, "ground_state": {"method": "r²SCAN", "program": "our DFT code", "energy_above_hull_meV_per_atom": 60, "magnetic_order": "antiferromagnetic"}, "notes_on_the_results": {"notes": ["The remaining notes are on the crystal's structure and ground state.", "Another structure of this formula, one built by analogy with a form of Sc₂Te, in space group Pnma, lies 34 meV per atom below the crystal."]}, "run_times": {"this_property": ["Our DFT code, r²SCAN single point with Bader charges (6 atoms, 1,800 k-points, spin-polarised): 32 s on 16 vCPUs (AMD EPYC)."]}}